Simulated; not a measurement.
{"formula": "W3Te2Se2S2", "space_group": "P3m1", "property": "electronic permittivity and Born charges", "method": {"name": "HSE06 perturbation theory, with the ions held, on the structure from r²SCAN+rVV10", "program": "dft", "known_error": "In our tests of HSE06 on 19 crystals without moments, the electronic permittivity was typically 2% from the measured one, and at worst 35% too low."}, "notes": ["The structure's stability wasn't tested in HSE06."], "caution": "Some of these results are doubtful; see the notes after them.", "structure": {"cell": {"a": 3.323, "c": 20.614}, "sites": [["W", "1a", 0, 0, 0], ["W", "1a", 0, 0, 0.3559], ["W", "1b", "1/3", "2/3", 0.6634], ["Te", "1b", "1/3", "2/3", 0.0916], ["Te", "1b", "1/3", "2/3", 0.9083], ["Se", "1a", 0, 0, 0.583], ["Se", "1a", 0, 0, 0.7438], ["S", "1b", "1/3", "2/3", 0.2824], ["S", "1b", "1/3", "2/3", 0.4293]], "relaxed_in": "r²SCAN+rVV10", "starting_structure": "a calculated one from the Alexandria database"}, "values": {"electronic_permittivity": null, "refractive_index": null, "principal_refractive_indices": null, "birefringence": null, "reflectance_below_the_gap": null, "electronic_polarisability_Å3_per_formula_unit": null, "electronic_permittivity_tensor": null, "born_charges_e": null}, "ground_state": {"method": "r²SCAN+rVV10", "program": "dft", "energy_above_hull_meV_per_atom": 81, "magnetic_order": "none"}, "notes_on_the_results": {"notes": ["The numbers that follow are only as calculated, and are too unsure to count as results. The response to a field didn't converge with the k-points of our usual mesh, and no finer one was run.", "Electronic permittivity ε∞, with the ions held: 14.66 in the plane of a and b and 5.56 along c, with a mean of 11.63. Well below the gap and above the vibrations, the mean gives a refractive index of 3.410, and the birefringence is 1.471, with the lower index for a field along c.", "Born charges in e, as means over directions, with their range over an element's sites: W −2.02 to −0.40, Te +1.00, Se +0.48 to +0.51, S +0.21 to +0.22.", "Where the gap without exact exchange is narrow or closed, as it is here, HSE06's electronic permittivity can be far off.", "Spin–orbit coupling closes the gap in r²SCAN+rVV10, so these values, which leave it out, may be far off.", "The remaining notes are on the crystal's structure and ground state.", "In r²SCAN+rVV10, a gap as narrow as this crystal's is often half the real one, or less.", "Spin–orbit coupling takes the ground state's density of states at the Fermi level from 0.00 to 0.04 per eV per atom."]}, "run_times": {"this_property": ["HSE06 single point (9 atoms, 98 k-points): 24 s on 16 vCPUs (AMD EPYC).", "HSE06 DFPT permittivity and Born charges with their ground state (9 atoms, 98 k-points): 11 min on 32 vCPUs (Intel Xeon).", "Together these used 6.0 vCPU-hours."]}}